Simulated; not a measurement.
{"formula": "Tl2Mn3Br8", "space_group": "C2/m", "property": "refractive index and optical absorption", "method": {"name": "r²SCAN+U+rVV10 by independent particles, moved to HSE06's gap, without excitons, local fields, phonons or spin–orbit coupling", "program": "dft", "known_error": "We have no test on magnets, and in our tests on 54 other crystals with direct gaps over 1.2 eV, it missed the refractive index measured below the gap by 3% on average."}, "notes": ["In a magnet one shift for all transitions is crude, and those within an ion's own shell, which colour many such crystals, are missing. Its magnetic order, with its orbitals, has less symmetry than the given structure, and so adds to any difference between polarisations. Domains, or warmth, would average that part out. If p, d or f levels of Tl form a band edge, spin–orbit coupling mixes them, which can brighten a weak or forbidden transition, though not one that parity forbids.", "Spin–orbit coupling, which is left out, narrows the band gap by an estimated 0.24 eV, and may move the onsets by as much.", "The onsets share the error of HSE06's gap. In our tests on 44 magnetic insulators of 3d metals, HSE06 missed the measured gap, mostly an edge of absorption, by 0.7 eV on average, and was usually too wide.", "The remaining notes are on the crystal's structure and ground state.", "In our tests on five chlorides and bromides, the gap in r²SCAN with a U was up to 1.5 eV too narrow.", "With spin–orbit coupling a gap in r²SCAN+U+rVV10 is usually too narrow, so it needn't be nearer the real one than the gap without.", "r²SCAN+U+rVV10 can choose the wrong magnetic order, or give one to a crystal that really has none."], "values": {"refractive_index_at_long_wavelengths": 1.97, "electronic_permittivity": 3.88, "refractive_index_at_589_nm": 2.03, "refractive_index_at_589_nm_by_polarisation": {"along b": 2.0, "along c": 2.01, "perpendicular to the bc plane": 2.08}, "birefringence_at_long_wavelengths": 0.071, "birefringence_at_589_nm": 0.084, "abbe_number": 22, "onset_of_direct_absorption_at_1_per_μm_eV": 4.49, "onset_above_band_gap_eV": 0.19, "onset_of_direct_absorption_at_10_per_μm_eV": 4.75, "direct_absorption_at_589_nm_per_μm": 0, "efficiency_of_an_ideal_solar_cell_0.5_μm_thick_by_direct_absorption_percent": 0.0}, "structure": {"cell": {"a": 15.864, "b": 7.86, "c": 6.881, "beta": 106.99}, "sites": [["Tl", "4i", 0.2601, 0, 0.8335], ["Mn", "2a", 0, 0, 0], ["Mn", "4h", 0, 0.2603, 0.5], ["Br", "4i", 0.0993, 0, 0.3977], ["Br", "4i", 0.3916, 0, 0.5539], ["Br", "8j", 0.096, 0.2396, 0.8918]], "relaxed_in": "r²SCAN+U+rVV10 (U = 1.7 eV on Mn)", "starting_structure": "a calculated one from the Alexandria database"}, "ground_state": {"method": "r²SCAN+U+rVV10", "program": "dft", "energy_above_hull_meV_per_atom": 49, "magnetic_order": "antiferromagnetic"}, "notes_on_the_results": {"notes": ["Every transition is moved up by 0.63 eV, which makes the least direct gap 4.38 eV, as in HSE06. The band gap in HSE06 is 4.29 eV, and without phonons nothing is absorbed between the two.", "The transition across r²SCAN+U+rVV10's least direct gap is weak: its Kane energy 2|p|²/m is 0.01 eV, as a mean over polarisations. The first transition at that point whose mean Kane energy is 1 eV or more lies 0.83 eV higher.", "The polarisations' onsets lie close together: their spread, from where one reaches 1 per μm to where all do, is 0.06 eV.", "Up to 11 eV, the mean ε₂, smoothed by 0.1 eV, has peaks of 5.7 at 6.3 eV and 3.9 at 9.6 eV."]}, "run_times": {"this_property": ["HSE06 single point with band energies (26 atoms, 8 k-points, bands at 7 k-points, spin-polarised): 63 s on 32 vCPUs (Intel Xeon).", "r²SCAN+U+rVV10 single point with independent-particle optics (26 atoms, 64 k-points, 299 bands, k·p interpolation between the k-points, spin-polarised): 6.7 min on 16 vCPUs (Intel Xeon).", "r²SCAN+U+rVV10 single point with independent-particle optics (26 atoms, 64 k-points, 1 k-point for the optics, 98 empty bands, spin-polarised): 4.0 min on 16 vCPUs (Intel Xeon).", "Together these used 3.4 vCPU-hours."]}}